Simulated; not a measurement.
{"formula": "La3YSb2", "space_group": "Ibam", "property": "relaxed structure and formation energy", "method": {"name": "r²SCAN+rVV10", "program": "dft", "known_error": "On compounds with a large volume per atom in our tests, it missed measured formation enthalpies by 0.06 eV per atom and volumes by 1.7% on average. Its competing phases and elements may have used any of our builds. Put on one zero, their energies agreed within 0.13 meV per atom in nine of ten, but about one magnetic run in fifty ended in another state."}, "notes": ["A learned potential took the relaxation's first steps, and DFT finished it. No distortion of lower symmetry was looked for, except any that an order of spins or orbitals brings, so the crystal may be unstable against one.", "The values with spin–orbit coupling rest on a further run, with no atom moved and the spins started along c. All the others leave it out.", "The hull is built from a list of measured and predicted phases of these elements, in the same method. Most of those were relaxed by a learned potential and then loosely by DFT, which in a few left the potential's cell as it was.", "In our tests the cohesive energies of 22 transition metals missed by 0.4 eV per atom on average, and a compound carries its elements' errors in proportion.", "The states at the Fermi level are averaged over about 0.1 eV.", "A label such as La1 counts that element's sites, in the structure's order.", "The formation energy is relative to double hcp La, hcp Y (ferromagnetic in r²SCAN+rVV10, unlike the real metal; the moments lower that metal by about 40 meV per Y atom) and rhombohedral Sb.", "Our list of phases has no other structure of this formula, so none was compared."], "caution": "Some of these results are doubtful; see the notes after them.", "structure": {"cell": {"a": 6.55, "b": 18.087, "c": 6.486}, "sites": [["La", "4a", 0, 0, 0.25], ["La", "8j", 0.2483, 0.1798, 0], ["Y", "4b", 0.5, 0, 0.25], ["Sb", "8j", 0.241, 0.3668, 0]], "relaxed_in": "r²SCAN+rVV10", "before_relaxation": {"source": "a calculated one from the Alexandria database", "space_group": "Ibam", "cell": {"a": 6.595, "b": 17.917, "c": 6.552}, "sites": [["La", "4a", 0, 0, 0.25], ["La", "8j", 0.2477, 0.1771, 0], ["Y", "4b", 0.5, 0, 0.25], ["Sb", "8j", 0.2428, 0.3634, 0]]}}, "values": {"formation_energy_eV_per_atom": -1.037, "energy_above_hull_meV_per_atom": 30, "cohesive_energy_eV_per_atom": 4.81, "band_gap_eV": 0.0, "states_at_fermi_level_per_eV_per_atom": 0.58, "unenhanced_sommerfeld_coefficient_mJ_per_K2_per_mol_of_atoms": 1.37, "density_g_per_cm3": 6.48, "volume_Å3_per_atom": 32.02, "magnetic_order": "ferromagnetic", "kind_of_order_is_decided_in_this_method": false, "net_moment_μB_per_formula_unit": 1.4, "formation_energy_with_spin_orbit_eV_per_atom": -1.039, "band_gap_with_spin_orbit_eV": 0.0, "states_at_fermi_level_with_spin_orbit_per_eV_per_atom": 0.59, "dimensions_of_bonding": 3, "is_polar": false, "nearest_neighbours_Å": {"La–La": 3.24, "Y–Y": 3.24, "Y–Sb": 3.31, "La–Sb": 3.34}, "neighbours": {"La1": "6 La (2 at 3.24 and 4 at 3.98 Å), 2 Y at 3.27 Å and 4 Sb at 3.36 Å [distorted cuboctahedron]", "La2": "5 Sb at 3.34 to 3.43 Å, 6 La (2 at 3.98, 2 at 4.12 and 2 at 4.14 Å) and 2 Y at 3.99 Å", "Y": "2 Y at 3.24 Å, 6 La (2 at 3.27 and 4 at 3.99 Å) and 4 Sb at 3.31 Å [distorted cuboctahedron]", "Sb": "2 Y at 3.31 Å and 7 La at 3.34 to 3.43 Å"}, "lowest_mixture_of_other_formulas": [{"formula": "La2Sb", "space_group": "I4/mmm", "share_of_atoms": 0.75, "formation_energy_eV_per_atom": -1.091, "structure_is_from": "the Materials Project"}, {"formula": "Y5Sb3", "space_group": "P6_3/mcm", "share_of_atoms": 0.222, "formation_energy_eV_per_atom": -1.117, "structure_is_from": "the Materials Project"}, {"formula": "Y", "share_of_atoms": 0.028}], "energy_above_that_mixture_meV_per_atom": 30}, "notes_on_the_results": {"notes": ["The magnetic order is undecided, since the lowest states are too close to rank with confidence. DFT often gives a metal weak moments that the real one lacks, so this one's may not be real."]}, "run_times": {"relaxation_and_ground_state": ["The learned potential PET-MAD, first guess at the structure, which DFT may not use (12 atoms): 12 s on 4 vCPUs (AMD EPYC).", "r²SCAN+rVV10 single point, 2 runs (12 atoms): 10 s (120 k-points, light settings) and 18 s (24 k-points, spin-polarised) on 4 vCPUs (AMD EPYC).", "r²SCAN+rVV10 single point, 15 runs (spin-polarised): from 15 s (12 atoms, 120 k-points, light settings) to 8.7 min (24 atoms, 72 k-points, light settings) on 16 vCPUs, summing to 31 min.", "r²SCAN+rVV10 relaxation (12 atoms, 120 k-points, spin-polarised, 6 steps): 57 s on 16 vCPUs (AMD EPYC).", "r²SCAN+rVV10 single point with band energies (12 atoms, 240 k-points, bands at 110 k-points, spin-polarised): 75 s on 16 vCPUs (Intel Xeon).", "r²SCAN+rVV10 single point with density of states (12 atoms, 64 k-points, 512-point k-mesh for the density of states, spin-polarised): 51 s on 16 vCPUs (Intel Xeon).", "r²SCAN+rVV10+SOC single point with density of states (12 atoms, 64 k-points, 512-point k-mesh for the density of states): 96 s on 16 vCPUs (AMD EPYC).", "Together these used 9.5 vCPU-hours."]}}